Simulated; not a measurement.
{"formula": "RbAg2PS4", "space_group": "I-42m", "property": "effective masses", "method": {"name": "r²SCAN+rVV10 without spin–orbit coupling or phonons, as the bare bands' conductivity masses, averaged over each edge's carriers at 300 K", "program": "The DFT code and BoltzTraP2 26.3.1", "known_error": "In our tests against HSE06 with spin–orbit coupling, r²SCAN's mean masses were 8% off for the electrons of 12 semiconductors and 13% off for the holes of nine, which were mostly too light."}, "notes": ["A carrier's mass is the harmonic mean over directions.", "The distance to the next band is the least at one k-point, among the states within 0.1 eV of the edge.", "Coordinates of k are in the reciprocal axes of the conventional cell.", "The remaining notes are on the crystal's structure and ground state.", "r²SCAN+rVV10 puts Cu's and Ag's filled d levels too high, so such a compound's gap is typically 0.6 to 1.1 eV too narrow, and can close."], "caution": "The crystal's structure or ground state is in some doubt; see the notes after the results.", "structure": {"cell": {"a": 6.655, "c": 8.224}, "sites": [["Rb", "2a", 0, 0, 0], ["Ag", "4d", 0, 0.5, 0.25], ["P", "2b", 0, 0, 0.5], ["S", "8i", 0.1805, 0.1805, 0.3597]], "relaxed_in": "r²SCAN+rVV10", "starting_structure": "a calculated one from the Alexandria database"}, "values": {"electron_mass_mₑ": 0.27, "electron_masses_by_direction_mₑ": {"in the ab plane": 0.24, "along c": 0.33}, "electron_density_of_states_mass_mₑ": 0.26, "effective_density_of_conduction_states_at_300_K_per_cm3": 3.4e+18, "conduction_bottom_at": "Γ", "distance_to_the_next_conduction_band_eV": 1.95, "hole_mass_mₑ": 0.6, "hole_masses_by_direction_mₑ": {"in the ab plane": 0.59, "along c": 0.64}, "hole_density_of_states_mass_mₑ": 0.58, "effective_density_of_valence_states_at_300_K_per_cm3": 1.1e+19, "valence_top_at": "zone-boundary point k = (0, 0, 1)", "distance_to_the_next_valence_band_eV": 0.9}, "ground_state": {"method": "r²SCAN+rVV10", "program": "dft", "energy_above_hull_meV_per_atom": 0, "magnetic_order": "none"}, "notes_on_the_results": {"notes": ["The remaining notes are on the crystal's structure and ground state.", "The crystal's relaxation moved far from the starting structure.", "The crystal's relaxation began in space group I222 with 8 atoms in the primitive cell, and ended within 0.03 Å of the higher symmetry of space group I-42m."]}, "run_times": {"this_property": ["r²SCAN+rVV10 single point with band energies, 2 runs (8 atoms, 4×4×4 k-mesh): 19 s (bands at 58 k-points) and 20 s (bands at 84 k-points) on 4 vCPUs (AMD EPYC).", "r²SCAN+rVV10 single point with band energies, 4 runs (8 atoms, 4×4×4 k-mesh): from 6 s (bands at 186 k-points) to 13 s (bands at 320 k-points) on 16 vCPUs, summing to 44 s.", "BoltzTraP2, band interpolation and Boltzmann transport (8 atoms, 2 bands, 503 irreducible k-points): 14 s on 4 vCPUs (Intel Xeon).", "Together these used 15 vCPU-minutes."]}}